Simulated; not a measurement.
{"formula": "LaMgIn6", "space_group": "P4/mmm", "property": "Bader charges", "method": {"name": "r²SCAN, with Bader's analysis of the density", "program": "our DFT code", "known_error": "In our tests on over 100 crystals, our DFT code's and VASP's mean charges of an element differed by 0.01 e in the median, and by about 0.3 e at most, in perchlorates, where our DFT code's match a calculation with all the electrons."}, "notes": ["Sites are numbered by element in the order of the structure's list, and are given only where an element's atoms differ by 0.05 e or more.", "A Bader charge is not an oxidation state: in a salt it's usually smaller, and in an alloy it also counts how the atoms share the space.", "Our own script averages the atoms' charges, and gives any maximum of the density on a bond between two like atoms of a non-metal or metalloid to those atoms.", "Electrons between the atoms, as in an electride, count as an atom's unless the density has a maximum there."], "values": {"mean_charges_e": {"La": 1.25, "Mg": 1.45, "In": -0.45}, "charges_of_unlike_sites_e": {"In1": -0.33, "In2": -0.51}, "mean_basin_volumes_Å3": {"La": 24.1, "Mg": 8.4, "In": 29.1}}, "structure": {"cell": {"a": 6.773, "c": 4.511}, "sites": [["La", "1a", 0, 0, 0], ["Mg", "1c", 0.5, 0.5, 0], ["In", "2f", 0, 0.5, 0], ["In", "4k", 0.2641, 0.2641, 0.5]], "relaxed_in": "r²SCAN", "starting_structure": "a calculated one from the Alexandria database"}, "ground_state": {"method": "r²SCAN", "program": "our DFT code", "energy_above_hull_meV_per_atom": 60, "magnetic_order": "none"}, "notes_on_the_results": {"notes": ["The remaining notes are on the crystal's structure and ground state.", "The crystal's relaxation began in space group Cmmm with 8 atoms in the primitive cell, and ended within 0.03 Å of the higher symmetry of space group P4/mmm."]}, "run_times": {"this_property": ["Our DFT code, r²SCAN single point with Bader charges (8 atoms, 448 k-points): 31 s on 4 vCPUs (AMD EPYC)."]}}